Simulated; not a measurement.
{"material": "amorphous Mg₀.₅Ta₀.₅O₁.₀₇N₀.₄₆ on GaN", "family": "amorphous insulators on GaN and silicon carbide", "design": {"channel": "GaN", "host": "Ta", "guest": "Mg", "share": 0.5, "nitrogen": 0.3}, "what": "one cell of amorphous Mg₀.₅Ta₀.₅O₁.₀₇N₀.₄₆", "formula": "Mg22Ta22N20O47", "method": "Quenched from the melt with the learned potential PET-MAD, which also gave the vibrations, and relaxed with its cell in r²SCAN (our DFT code). The gap with vibrations is from one snapshot, so its difference from the gap at rest is noisy. A gap is at Γ. It passes over one filled level for every 20 anions, and up to as many empty ones that are spread over fewer than ten atoms. The optical permittivity is from r²SCAN in VASP.", "check_against_measurements": {"summary": "Barriers for holes were compared with 18 photoemission values from three groups, mostly of simple oxides on GaN. A change of insulator within one group's values was 0.63 eV off, against 1.03 eV for predicting no change, but among the metal oxides alone it was hardly better than predicting no change. Barriers for electrons failed the same check (1.6 eV off, no better than no change), and oxynitrides, the interface's own dipole and the other properties are unchecked.", "properties": {"barrier for holes": {"bar": "missed, with an error in a change of 0.63 eV, where 0.5 was allowed and predicting no change gives 1.03", "least_change_taken_as_resolved": "0.65 eV"}}, "failed": {"barrier for electrons": "an error in a change of 1.63 eV, against a bar of 0.50 and 1.60 for predicting no change"}}, "known_limit": "Against 12 measured cases on GaN and SiC, ten of this method's conduction edges were within about 0.8 eV, as often high as low. MgO's was about 3 eV too low, and that of an oxide of Al and Ti 1.5 eV too high. So a change in the barrier for electrons between insulators was no better than predicting none.", "caveats": ["By our own rule, a cell is partly crystallised if its cations' strongest Bragg peak is over half a perfect crystal's. Glassy ones have 0.15 to 0.4 of it, and some lie between.", "The hybrid's gaps of these glasses can miss those of real films by about 2 eV either way. Silica's is 9.9 eV against a measured 8.9 (Afanas'ev and Stesmans, 2000), and MgO's barriers on GaN are 2.3 eV for holes and 0.1 for electrons, against a measured 1.2 and 2.8 (Supardan and colleagues, 2019)."], "quench_ps": 14.4, "partly_crystallised": false, "density_g_cm3": 6.412, "optical_permittivity_zz": 4.51, "gap_ev": {"r2scan": 3.22, "hse06": 4.069, "dielectric_dependent_pbe0": 4.594, "dielectric_dependent_pbe0_with_vibrations": 4.483}, "cations": {"Mg": {"anions_around": 4.909, "median_bond_angstrom": 2.083}, "Ta": {"anions_around": 5.409, "median_bond_angstrom": 1.974}}, "largest_force_left_ev_angstrom": 0.067, "structure_from_learned_potential": {"lattice_angstrom": [[11.321, 0.0, 0.0], [0.0, 11.321, 0.0], [0.0, 0.0, 11.321]], "sites_fractional": [["O", 0.583, 0.0949, 0.9265], ["Mg", 0.3741, 0.6952, 0.652], ["O", 0.3815, 0.0717, 0.5221], ["N", 0.9512, 0.1236, 0.6486], ["Mg", 0.7739, 0.1002, 0.5568], ["O", 0.7965, 0.1675, 0.2523], ["Mg", 0.6949, 0.9707, 0.9725], ["N", 0.0934, 0.9515, 0.8316], ["O", 0.635, 0.0146, 0.1453], ["Ta", 0.9098, 0.2864, 0.9732], ["O", 0.5419, 0.3697, 0.9116], ["Ta", 0.1039, 0.4347, 0.1085], ["O", 0.9791, 0.2569, 0.1221], ["Ta", 0.3006, 0.928, 0.8625], ["O", 0.7604, 0.4074, 0.2933], ["O", 0.4017, 0.4541, 0.191], ["O", 0.0938, 0.6077, 0.4667], ["Ta", 0.7349, 0.5571, 0.3674], ["Mg", 0.8435, 0.8415, 0.5185], ["O", 0.1357, 0.029, 0.4967], ["O", 0.6022, 0.8765, 0.352], ["Mg", 0.5216, 0.1084, 0.7637], ["Mg", 0.7039, 0.4279, 0.8765], ["O", 0.7527, 0.3137, 0.009], ["Ta", 0.9053, 0.7574, 0.2569], ["O", 0.8342, 0.8997, 0.2099], ["N", 0.068, 0.2153, 0.8848], ["N", 0.1338, 0.0186, 0.2186], ["Mg", 0.4767, 0.0471, 0.0612], ["Ta", 0.7244, 0.026, 0.2847], ["O", 0.865, 0.3756, 0.8145], ["N", 0.601, 0.4774, 0.7062], ["Ta", 0.6009, 0.8692, 0.6908], ["N", 0.2081, 0.5579, 0.0504], ["O", 0.6321, 0.1183, 0.3961], ["Ta", 0.9702, 0.5461, 0.8401], ["O", 0.1107, 0.5099, 0.7577], ["Ta", 0.3564, 0.6137, 0.13], ["N", 0.013, 0.7012, 0.8743], ["Mg", 0.9556, 0.6387, 0.5546], ["O", 0.5285, 0.3538, 0.4321], ["Mg", 0.6288, 0.769, 0.201], ["Ta", 0.2451, 0.2294, 0.925], ["N", 0.3299, 0.9429, 0.0215], ["O", 0.9754, 0.7977, 0.6293], ["O", 0.378, 0.0856, 0.2095], ["N", 0.0601, 0.4191, 0.2766], ["Ta", 0.4745, 0.7563, 0.3975], ["Mg", 0.4317, 0.4987, 0.39], ["O", 0.2898, 0.2687, 0.3268], ["N", 0.2376, 0.8323, 0.6498], ["O", 0.3939, 0.2068, 0.0155], ["O", 0.3918, 0.6454, 0.4896], ["Mg", 0.5948, 0.2434, 0.0133], ["Ta", 0.4625, 0.4004, 0.7721], ["O", 0.5198, 0.7107, 0.7557], ["O", 0.0113, 0.6925, 0.1566], ["N", 0.2109, 0.299, 0.0924], ["O", 0.5412, 0.2622, 0.1778], ["O", 0.7532, 0.2649, 0.5924], ["N", 0.6361, 0.0224, 0.6402], ["O", 0.2622, 0.5801, 0.3058], ["Ta", 0.0909, 0.8054, 0.7501], ["Mg", 0.8742, 0.3879, 0.6393], ["O", 0.2401, 0.7689, 0.1558], ["O", 0.8391, 0.9897, 0.4311], ["Mg", 0.3705, 0.2479, 0.5001], ["Ta", 0.2768, 0.9471, 0.1977], ["Mg", 0.0107, 0.9988, 0.3542], ["N", 0.3084, 0.8623, 0.3689], ["O", 0.213, 0.2257, 0.622], ["O", 0.8832, 0.5678, 0.6939], ["O", 0.4492, 0.9326, 0.7855], ["O", 0.2872, 0.0974, 0.8289], ["O", 0.0224, 0.825, 0.3603], ["Mg", 0.5385, 0.0082, 0.4828], ["Ta", 0.2793, 0.9395, 0.519], ["Mg", 0.1714, 0.7378, 0.3236], ["Ta", 0.5875, 0.7029, 0.9151], ["O", 0.4692, 0.8525, 0.5505], ["N", 0.5815, 0.616, 0.3734], ["O", 0.2365, 0.7577, 0.8699], ["Ta", 0.3748, 0.2769, 0.1811], ["N", 0.4869, 0.2741, 0.6652], ["N", 0.7513, 0.4885, 0.5241], ["O", 0.341, 0.5318, 0.7202], ["O", 0.859, 0.1026, 0.9161], ["O", 0.7094, 0.7729, 0.6038], ["N", 0.28, 0.4221, 0.5133], ["Mg", 0.903, 0.3051, 0.275], ["Mg", 0.1236, 0.7258, 0.0275], ["Mg", 0.6464, 0.2745, 0.3079], ["Ta", 0.9898, 0.0867, 0.8152], ["N", 0.2844, 0.3528, 0.8226], ["O", 0.7126, 0.599, 0.8965], ["O", 0.6809, 0.8534, 0.8375], ["O", 0.4542, 0.7249, 0.2248], ["N", 0.4451, 0.6255, 0.9869], ["O", 0.8545, 0.6863, 0.4184], ["Mg", 0.1268, 0.1997, 0.2358], ["Mg", 0.7106, 0.6108, 0.6639], ["N", 0.9774, 0.4527, 0.9922], ["O", 0.7678, 0.6606, 0.2191], ["Mg", 0.2818, 0.582, 0.8808], ["Ta", 0.2068, 0.3977, 0.6647], ["Ta", 0.0665, 0.1846, 0.5455], ["Ta", 0.1662, 0.4825, 0.3953], ["O", 0.0439, 0.3629, 0.5789], ["Ta", 0.627, 0.3686, 0.5722], ["O", 0.0125, 0.1939, 0.3852], ["O", 0.6214, 0.8079, 0.0385]]}, "structure_after_r2scan": {"lattice_angstrom": [[11.083, 0.178, 0.009], [0.178, 11.446, 0.219], [0.009, 0.219, 11.332]], "sites_fractional": [["O", 0.5821, 0.1003, 0.9348], ["Mg", 0.3783, 0.7028, 0.657], ["O", 0.3811, 0.0756, 0.5169], ["N", 0.9533, 0.1262, 0.6398], ["Mg", 0.7779, 0.0918, 0.5616], ["O", 0.7916, 0.1681, 0.242], ["Mg", 0.7028, 0.9708, 0.958], ["N", 0.1, 0.956, 0.827], ["O", 0.6296, 0.9938, 0.1634], ["Ta", 0.9125, 0.3112, 0.9638], ["O", 0.5244, 0.3916, 0.9036], ["Ta", 0.1031, 0.4539, 0.1033], ["O", 0.9635, 0.2645, 0.1168], ["Ta", 0.3035, 0.9379, 0.8764], ["O", 0.7479, 0.4089, 0.2845], ["O", 0.4095, 0.4416, 0.1721], ["O", 0.1078, 0.5861, 0.4621], ["Ta", 0.74, 0.548, 0.3745], ["Mg", 0.8473, 0.8272, 0.5176], ["O", 0.1349, 0.0174, 0.4866], ["O", 0.6056, 0.8799, 0.3661], ["Mg", 0.5244, 0.1105, 0.7684], ["Mg", 0.6937, 0.4328, 0.8542], ["O", 0.7452, 0.314, 0.9834], ["Ta", 0.9127, 0.7449, 0.2606], ["O", 0.8439, 0.8956, 0.2255], ["N", 0.0514, 0.2149, 0.8887], ["N", 0.1172, 0.9999, 0.1998], ["Mg", 0.4801, 0.0647, 0.0804], ["Ta", 0.7324, 0.0282, 0.2905], ["O", 0.8636, 0.3884, 0.7985], ["N", 0.5901, 0.4792, 0.6865], ["Ta", 0.6025, 0.8703, 0.6947], ["N", 0.2229, 0.5646, 0.052], ["O", 0.6399, 0.1203, 0.4022], ["Ta", 0.9348, 0.5666, 0.8277], ["O", 0.0589, 0.5056, 0.7077], ["Ta", 0.3692, 0.6107, 0.144], ["N", 0.0278, 0.6943, 0.8632], ["Mg", 0.9777, 0.624, 0.5671], ["O", 0.5267, 0.3538, 0.4328], ["Mg", 0.6341, 0.8069, 0.1985], ["Ta", 0.2354, 0.2377, 0.9246], ["N", 0.3441, 0.9501, 0.0334], ["O", 0.9852, 0.7982, 0.6251], ["O", 0.3483, 0.0981, 0.2178], ["N", 0.0486, 0.4371, 0.2669], ["Ta", 0.4907, 0.756, 0.4078], ["Mg", 0.4246, 0.5089, 0.4377], ["O", 0.2789, 0.3034, 0.3405], ["N", 0.2407, 0.8287, 0.6485], ["O", 0.3865, 0.2201, 0.014], ["O", 0.3655, 0.6668, 0.4878], ["Mg", 0.5823, 0.2565, 0.0038], ["Ta", 0.4456, 0.4117, 0.7611], ["O", 0.5255, 0.7145, 0.7715], ["O", 0.9999, 0.6832, 0.1411], ["N", 0.1986, 0.3048, 0.0951], ["O", 0.5332, 0.2389, 0.1741], ["O", 0.7499, 0.2503, 0.6092], ["N", 0.6342, 0.0228, 0.6453], ["O", 0.2822, 0.5533, 0.3142], ["Ta", 0.0972, 0.8105, 0.7483], ["Mg", 0.8825, 0.3628, 0.6283], ["O", 0.2501, 0.7614, 0.168], ["O", 0.8456, 0.9832, 0.4349], ["Mg", 0.3691, 0.2495, 0.5162], ["Ta", 0.2707, 0.9395, 0.1988], ["Mg", 0.0162, 0.9743, 0.3511], ["N", 0.3149, 0.8704, 0.3694], ["O", 0.2046, 0.2146, 0.6133], ["O", 0.8491, 0.6135, 0.6912], ["O", 0.4494, 0.9395, 0.7907], ["O", 0.2815, 0.1071, 0.8383], ["O", 0.0376, 0.8018, 0.3586], ["Mg", 0.5422, 0.0098, 0.4853], ["Ta", 0.2905, 0.9374, 0.5197], ["Mg", 0.2037, 0.7155, 0.3725], ["Ta", 0.6137, 0.7022, 0.9214], ["O", 0.4661, 0.8553, 0.5584], ["N", 0.5877, 0.6108, 0.4302], ["O", 0.2459, 0.7764, 0.8861], ["Ta", 0.3619, 0.2779, 0.1851], ["N", 0.4882, 0.2726, 0.669], ["N", 0.7705, 0.4654, 0.5211], ["O", 0.3486, 0.5581, 0.7483], ["O", 0.8486, 0.0526, 0.8916], ["O", 0.6968, 0.781, 0.5895], ["N", 0.2897, 0.4261, 0.5453], ["Mg", 0.8976, 0.3094, 0.2701], ["Mg", 0.1278, 0.7274, 0.0302], ["Mg", 0.6365, 0.2759, 0.3031], ["Ta", 0.9851, 0.0844, 0.81], ["N", 0.2667, 0.3539, 0.8093], ["O", 0.7428, 0.5899, 0.9037], ["O", 0.6976, 0.8457, 0.8319], ["O", 0.4737, 0.7185, 0.2431], ["N", 0.4706, 0.6401, 0.01], ["O", 0.8659, 0.6681, 0.4251], ["Mg", 0.0987, 0.1762, 0.1991], ["Mg", 0.691, 0.61, 0.6162], ["N", 0.9777, 0.4653, 0.9821], ["O", 0.7558, 0.6715, 0.2373], ["Mg", 0.32, 0.6183, 0.9005], ["Ta", 0.1779, 0.3854, 0.6585], ["Ta", 0.0675, 0.1708, 0.5246], ["Ta", 0.168, 0.4537, 0.3876], ["O", 0.0432, 0.352, 0.5329], ["Ta", 0.6218, 0.3535, 0.5765], ["O", 0.0126, 0.1866, 0.3628], ["O", 0.6502, 0.8096, 0.0334]]}, "run_times": ["r²SCAN and HSE06 on the channel's crystal in our DFT code (4 atoms): 11 s on 16 vCPUs (Intel Xeon).", "melt, quench and vibrations of the glass with PET-MAD, 6 runs (111 atoms): 2,278 to 2,385 s each on 4 vCPUs (AMD EPYC).", "r²SCAN relaxation of the glass in our DFT code, 6 runs (111 atoms): 126 to 722 s each on 16 vCPUs (AMD EPYC, Intel Xeon).", "levels of the glass in our DFT code, once with HSE06 and twice with dielectric-dependent PBE0, 6 runs (111 atoms): 217 to 468 s each on 16 vCPUs (AMD EPYC, Intel Xeon).", "melt and quench of the insulator on the channel with PET-MAD, 10 runs (297 atoms): 1,344 to 1,800 s each on 16 vCPUs (AMD EPYC, Intel Xeon).", "r²SCAN relaxation of the stack in our DFT code, 10 runs (387 atoms): 414 to 1,627 s each on 16 vCPUs (AMD EPYC, Intel Xeon)."]}